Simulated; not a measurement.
{"material": "amorphous Nb₀.₉Sc₀.₁O₂.₄ on 4H-SiC", "family": "amorphous insulators on GaN and silicon carbide", "design": {"channel": "4H-SiC", "host": "Nb", "guest": "Sc", "share": 0.1, "nitrogen": 0}, "what": "one cell of amorphous Nb₀.₉Sc₀.₁O₂.₄", "formula": "Nb27Sc3O72", "method": "Quenched from the melt with the learned potential PET-MAD, which also gave the vibrations, and relaxed with its cell in r²SCAN (our DFT code). The gap with vibrations is from one snapshot, so its difference from the gap at rest is noisy. A gap is at Γ. It passes over one filled level for every 20 anions, and up to as many empty ones that are spread over fewer than ten atoms. The number of empty levels that are passed over is 0 in r²SCAN, 0 in HSE06, and in dielectric-dependent PBE0 0 at rest and 1 in the snapshot. So those four gaps may not all end on the same level. With no empty level passed over in each, and the same filled ones, the gaps would be 3.41, 4.44, 5.06 and 4.44 eV. Our DFT code is version 0.2.0, and VASP is version 6.6.1, in our patched build r10. PET-MAD gives forces in two ways, as the gradient of its energy and by a quicker direct prediction, which needn't agree with it. This cell was quenched with the gradient, and the glasses in the method's own check against measurements with the direct forces. The optical permittivity is from r²SCAN in VASP.", "check_against_measurements": {"summary": "Barriers for holes were compared with 18 photoemission values from three groups, mostly of simple oxides on GaN. A change of insulator within one group's values was 0.63 eV off, against 1.03 eV for predicting no change, but among the metal oxides alone it was hardly better than predicting no change. Barriers for electrons failed the same check (1.6 eV off, no better than no change), and oxynitrides, the interface's own dipole and the other properties are unchecked.", "properties": {"barrier for holes": {"bar": "missed, with an error in a change of 0.63 eV, where 0.5 was allowed and predicting no change gives 1.03", "least_change_taken_as_resolved": "0.65 eV"}}, "failed": {"barrier for electrons": "an error in a change of 1.63 eV, against a bar of 0.50 and 1.60 for predicting no change"}}, "known_limit": "Against 12 measured cases on GaN and SiC, ten of this method's conduction edges were within about 0.8 eV, as often high as low. MgO's was about 3 eV too low, and that of an oxide of Al and Ti 1.5 eV too high. So a change in the barrier for electrons between insulators was no better than predicting none.", "caveats": ["By our own rule, a cell is partly crystallised if its cations' strongest Bragg peak is over half a perfect crystal's. Glassy ones have 0.15 to 0.4 of it, and some lie between.", "The hybrid's gaps of these glasses can miss those of real films by about 2 eV either way. Silica's is 9.9 eV against a measured 8.9 (Afanas'ev and Stesmans, 2000), and MgO's barriers on GaN are 2.3 eV for holes and 0.1 for electrons, against a measured 1.2 and 2.8 (Supardan and colleagues, 2019)."], "quench_ps": 14.4, "partly_crystallised": false, "density_g_cm3": 3.969, "optical_permittivity_zz": 4.263, "gap_ev": {"r2scan": 3.414, "hse06": 4.437, "dielectric_dependent_pbe0": 5.06, "dielectric_dependent_pbe0_with_vibrations": 4.696}, "cations": {"Nb": {"anions_around": 5.37, "median_bond_angstrom": 1.948}, "Sc": {"anions_around": 6.333, "median_bond_angstrom": 2.125}}, "largest_force_left_ev_angstrom": 0.045, "structure_from_learned_potential": {"lattice_angstrom": [[11.755, 0.0, 0.0], [0.0, 11.755, 0.0], [0.0, 0.0, 11.755]], "sites_fractional": [["Nb", 0.0888, 0.8553, 0.1226], ["O", 0.4434, 0.5054, 0.2433], ["Nb", 0.5037, 0.9902, 0.7485], ["O", 0.5565, 0.3964, 0.7442], ["Sc", 0.74, 0.1794, 0.1587], ["O", 0.7565, 0.3303, 0.2819], ["O", 0.9843, 0.9309, 0.0086], ["Nb", 0.3633, 0.8804, 0.2325], ["O", 0.5757, 0.6915, 0.0559], ["O", 0.6134, 0.573, 0.5872], ["O", 0.4208, 0.7276, 0.2363], ["Nb", 0.9499, 0.0586, 0.3482], ["O", 0.1421, 0.7061, 0.5352], ["O", 0.0355, 0.0178, 0.6211], ["O", 0.3654, 0.7397, 0.4566], ["Nb", 0.4474, 0.3681, 0.14], ["Sc", 0.7497, 0.2556, 0.4438], ["Nb", 0.6667, 0.7135, 0.5131], ["Nb", 0.0813, 0.8614, 0.5712], ["Nb", 0.9961, 0.6169, 0.0364], ["O", 0.9946, 0.6404, 0.3546], ["O", 0.7781, 0.3204, 0.0568], ["O", 0.6046, 0.3339, 0.5019], ["O", 0.0469, 0.4688, 0.5442], ["O", 0.9484, 0.7356, 0.1472], ["O", 0.5588, 0.2275, 0.1453], ["O", 0.788, 0.7058, 0.4243], ["O", 0.1216, 0.0415, 0.8479], ["O", 0.2953, 0.1887, 0.4566], ["Nb", 0.7501, 0.446, 0.1671], ["O", 0.9916, 0.8752, 0.4481], ["O", 0.6033, 0.8612, 0.48], ["Nb", 0.6441, 0.7857, 0.9461], ["Nb", 0.1539, 0.3365, 0.0454], ["O", 0.024, 0.2756, 0.6751], ["O", 0.8513, 0.886, 0.8087], ["O", 0.0035, 0.788, 0.6884], ["Nb", 0.2496, 0.0686, 0.9453], ["Nb", 0.5936, 0.6783, 0.2205], ["O", 0.1299, 0.7216, 0.0465], ["Nb", 0.6466, 0.9707, 0.3505], ["O", 0.0977, 0.1201, 0.3526], ["O", 0.7079, 0.2543, 0.8481], ["Nb", 0.3493, 0.1877, 0.6096], ["O", 0.949, 0.6639, 0.8974], ["O", 0.997, 0.9189, 0.2424], ["O", 0.4449, 0.9287, 0.1064], ["O", 0.7532, 0.7542, 0.6453], ["O", 0.5597, 0.0974, 0.9344], ["Nb", 0.8658, 0.7186, 0.7534], ["O", 0.2075, 0.2347, 0.9346], ["O", 0.4622, 0.1693, 0.7487], ["O", 0.3723, 0.2837, 0.2557], ["O", 0.2113, 0.8343, 0.2374], ["O", 0.1558, 0.2715, 0.1894], ["Nb", 0.9322, 0.4127, 0.6559], ["O", 0.4595, 0.8462, 0.6611], ["O", 0.7425, 0.8937, 0.0089], ["O", 0.309, 0.4012, 0.0727], ["Nb", 0.5546, 0.2688, 0.8452], ["Nb", 0.0575, 0.1273, 0.7278], ["O", 0.6531, 0.1118, 0.4119], ["O", 0.8013, 0.9405, 0.3502], ["O", 0.8859, 0.1321, 0.2298], ["O", 0.0978, 0.4882, 0.0241], ["O", 0.4147, 0.5085, 0.4929], ["O", 0.7304, 0.5936, 0.2373], ["O", 0.7313, 0.6913, 0.8584], ["Nb", 0.2472, 0.1806, 0.3023], ["O", 0.7999, 0.1163, 0.0079], ["Nb", 0.3964, 0.881, 0.5222], ["Nb", 0.8627, 0.9812, 0.9313], ["O", 0.2185, 0.1641, 0.6892], ["Nb", 0.8622, 0.2634, 0.9246], ["O", 0.8963, 0.5727, 0.69], ["Nb", 0.1014, 0.5849, 0.4476], ["O", 0.3545, 0.0024, 0.8567], ["O", 0.3604, 0.139, 0.0571], ["O", 0.4481, 0.9354, 0.3614], ["Nb", 0.5303, 0.4337, 0.5892], ["O", 0.2397, 0.9109, 0.551], ["O", 0.5404, 0.8643, 0.8634], ["Sc", 0.8996, 0.7832, 0.3099], ["O", 0.9187, 0.1256, 0.8308], ["O", 0.6489, 0.8154, 0.2453], ["O", 0.8792, 0.1426, 0.46], ["O", 0.5594, 0.6468, 0.3838], ["O", 0.4878, 0.3321, 0.9688], ["O", 0.2299, 0.5561, 0.354], ["O", 0.8223, 0.3627, 0.5649], ["Nb", 0.5066, 0.0855, 0.0787], ["O", 0.6026, 0.4525, 0.1183], ["O", 0.3878, 0.3379, 0.615], ["Nb", 0.3894, 0.595, 0.3672], ["O", 0.6312, 0.0348, 0.1946], ["O", 0.999, 0.2806, 0.004], ["O", 0.8779, 0.5184, 0.0915], ["O", 0.1962, 0.9652, 0.055], ["O", 0.4323, 0.0424, 0.5874], ["O", 0.6434, 0.0186, 0.7189], ["O", 0.2996, 0.0478, 0.2524], ["O", 0.892, 0.3778, 0.8149]]}, "structure_after_r2scan": {"lattice_angstrom": [[11.739, -0.224, 0.162], [-0.224, 11.397, 0.037], [0.162, 0.037, 11.876]], "sites_fractional": [["Nb", 0.082, 0.8562, 0.1275], ["O", 0.4403, 0.5241, 0.2285], ["Nb", 0.5087, 0.9959, 0.7503], ["O", 0.5634, 0.4031, 0.7402], ["Sc", 0.7338, 0.1738, 0.1799], ["O", 0.7762, 0.3405, 0.3003], ["O", 0.9793, 0.9443, 0.0237], ["Nb", 0.3569, 0.881, 0.2322], ["O", 0.5601, 0.6864, 0.0562], ["O", 0.6, 0.5786, 0.5861], ["O", 0.4177, 0.7324, 0.2457], ["Nb", 0.9459, 0.0491, 0.3537], ["O", 0.1281, 0.7106, 0.5153], ["O", 0.0363, 0.0224, 0.634], ["O", 0.3687, 0.7308, 0.466], ["Nb", 0.4556, 0.373, 0.1391], ["Sc", 0.7488, 0.2445, 0.4502], ["Nb", 0.6675, 0.7162, 0.5169], ["Nb", 0.0824, 0.8679, 0.5686], ["Nb", 0.0116, 0.6175, 0.022], ["O", 0.9838, 0.6391, 0.3332], ["O", 0.7735, 0.3278, 0.0716], ["O", 0.5972, 0.3161, 0.5086], ["O", 0.0246, 0.4692, 0.53], ["O", 0.9456, 0.7342, 0.1248], ["O", 0.5594, 0.227, 0.1462], ["O", 0.7865, 0.6898, 0.4282], ["O", 0.1161, 0.0421, 0.8581], ["O", 0.2972, 0.1978, 0.4604], ["Nb", 0.7781, 0.45, 0.1816], ["O", 0.991, 0.8986, 0.4568], ["O", 0.5964, 0.8599, 0.4754], ["Nb", 0.635, 0.78, 0.9459], ["Nb", 0.1644, 0.34, 0.0443], ["O", 0.0337, 0.2841, 0.6817], ["O", 0.8593, 0.8854, 0.8186], ["O", 0.0015, 0.7861, 0.6843], ["Nb", 0.2497, 0.0699, 0.9454], ["Nb", 0.587, 0.6443, 0.2146], ["O", 0.137, 0.7271, 0.0384], ["Nb", 0.641, 0.9514, 0.3281], ["O", 0.0963, 0.1194, 0.3551], ["O", 0.7138, 0.264, 0.8529], ["Nb", 0.3517, 0.1891, 0.6105], ["O", 0.948, 0.6557, 0.8903], ["O", 0.9872, 0.9022, 0.2489], ["O", 0.4315, 0.9289, 0.0993], ["O", 0.7534, 0.7626, 0.6435], ["O", 0.5586, 0.0982, 0.9227], ["Nb", 0.8607, 0.72, 0.7538], ["O", 0.2102, 0.2406, 0.9296], ["O", 0.4673, 0.1756, 0.7467], ["O", 0.3764, 0.2937, 0.2559], ["O", 0.2038, 0.8299, 0.2387], ["O", 0.1633, 0.2734, 0.1894], ["Nb", 0.9276, 0.4101, 0.6604], ["O", 0.46, 0.848, 0.6614], ["O", 0.7374, 0.886, 0.0102], ["O", 0.3192, 0.4047, 0.0706], ["Nb", 0.5629, 0.2774, 0.8459], ["Nb", 0.0595, 0.1322, 0.7388], ["O", 0.6671, 0.1154, 0.359], ["O", 0.7946, 0.9255, 0.3476], ["O", 0.8854, 0.1235, 0.2346], ["O", 0.1155, 0.4903, 0.0032], ["O", 0.417, 0.4865, 0.4743], ["O", 0.7527, 0.617, 0.2196], ["O", 0.7245, 0.6857, 0.8579], ["Nb", 0.245, 0.1857, 0.3078], ["O", 0.7935, 0.1188, 0.0174], ["Nb", 0.4033, 0.8842, 0.5234], ["Nb", 0.8622, 0.9853, 0.9408], ["O", 0.224, 0.1573, 0.6947], ["Nb", 0.8659, 0.2695, 0.9381], ["O", 0.883, 0.5699, 0.6883], ["Nb", 0.0843, 0.586, 0.4304], ["O", 0.3498, 0.9994, 0.8554], ["O", 0.3637, 0.1464, 0.0503], ["O", 0.4487, 0.9375, 0.3591], ["Nb", 0.5261, 0.4272, 0.5872], ["O", 0.2454, 0.9151, 0.5479], ["O", 0.5403, 0.8654, 0.8621], ["Sc", 0.862, 0.7601, 0.2813], ["O", 0.917, 0.1325, 0.8407], ["O", 0.6451, 0.8039, 0.241], ["O", 0.8738, 0.1302, 0.4661], ["O", 0.5627, 0.6353, 0.3748], ["O", 0.5084, 0.3469, 0.9736], ["O", 0.2231, 0.55, 0.3536], ["O", 0.8137, 0.3409, 0.5873], ["Nb", 0.5072, 0.0857, 0.0694], ["O", 0.6165, 0.4694, 0.1539], ["O", 0.3797, 0.3472, 0.6316], ["Nb", 0.382, 0.5951, 0.3704], ["O", 0.6255, 0.0213, 0.1733], ["O", 0.0005, 0.2814, 0.0148], ["O", 0.9172, 0.5048, 0.1162], ["O", 0.192, 0.9719, 0.0625], ["O", 0.4416, 0.0482, 0.5845], ["O", 0.6482, 0.0251, 0.7123], ["O", 0.3012, 0.0529, 0.2566], ["O", 0.9036, 0.3838, 0.827]]}, "run_times": ["r²SCAN and HSE06 on the channel's crystal in our DFT code (8 atoms): 8 s on 16 vCPUs (Intel Xeon).", "melt and quench of the insulator on the channel with PET-MAD, 10 runs (275 atoms): 909 to 4,362 s each on 16 vCPUs (AMD EPYC, Intel Xeon).", "r²SCAN relaxation of the stack in our DFT code, 10 runs (371 atoms): 316 to 991 s each on 16 vCPUs (Intel Xeon).", "melt, quench and vibrations of the glass with PET-MAD, on its energy's gradient, 6 runs (102 atoms): 2,711 to 4,503 s each on 4 vCPUs (AMD EPYC).", "r²SCAN relaxation of the glass in our DFT code, 6 runs (102 atoms): 198 to 515 s each on 16 vCPUs (AMD EPYC, Intel Xeon).", "levels of the glass in our DFT code, once with HSE06 and twice with dielectric-dependent PBE0, 6 runs (102 atoms): 291 to 435 s each on 16 vCPUs (AMD EPYC, Intel Xeon)."]}